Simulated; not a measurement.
{"series": "ZrO2 with 2 Y on cation sites and 2 X on cation sites, in a cell of 32 formula units, stress-free", "what_changes": "the element X", "about": "These values are gathered from the members' own records, and the series may have further members that aren't given here. A pair of members is compared in the methods that have both. The methods disagree on it if two put it in opposite orders, each by more than any stated margin, and it's otherwise too close to tell if one is within that margin. Signs are counted likewise. A percentage is null where the mean size is within the margin. Agreement between methods doesn't show that they're right.", "quantities": [{"quantity": "the monoclinic (P2₁/c) phase's energy over the polar phase's, in meV per formula unit", "methods_and_checks": ["DFT, from structures that the learned potential PET-MAD proposed. Each semilocal functional has its own relaxations, and any other method is a single point on those of r²SCAN+rVV10. The nearest checks against measurements follow, for r²SCAN+rVV10. The tetragonal phase's energy over the monoclinic's at 0 K, against the heats of that change in hot HfO2 and ZrO2: 28% too high on 2 values (mark 30%); the change is 98% off. This missed our marks. Whether the dopants with which one lab found a high remanent polarisation (Y, La, Sr, Ba, Nd, Sm and Er) favour polar over monoclinic HfO2, at 6.25%, more than those with a low one (Al, Ga, In, Mg, Co and Ni): 42 of 42 pairs go the right way. This met our marks. The order within either group wasn't tested. Which way HfO2's phases move with more Y, Sr, Ba, Mg or Ce, against experiment: 5 of 6 go the right way. This met our marks. The wrong one is Mg's."], "members": [{"member": "Nb", "r²SCAN+rVV10": -27.4, "r²SCAN": -43.0, "PBEsol": -46.0, "LDA": -33.2, "HSE06": -54.0}, {"member": "Ta", "r²SCAN+rVV10": -28.4, "r²SCAN": -44.2, "PBEsol": -46.9, "LDA": -33.8, "HSE06": -55.5}, {"member": "V", "r²SCAN+rVV10": -22.4, "r²SCAN": -35.6, "PBEsol": -40.2, "LDA": -29.1, "HSE06": -47.3}], "agreement": {"margin": 2.0, "all methods": {"on_each_member's_sign": {"agree": 3, "disagree": 0}, "on_each_pair's_order": {"agree": 2, "disagree": 0, "too_close_to_tell": 1}}, "r²SCAN against r²SCAN+rVV10": {"on_each_member's_sign": {"agree": 3, "disagree": 0}, "on_each_pair's_order": {"agree": 2, "disagree": 0, "too_close_to_tell": 1}, "mean_difference": -14.9, "mean_absolute_difference_as_percent_of_the_mean_size": 57.0, "mean_absolute_difference_in_changes_between_members_as_percent_of_their_mean_size": 43.3}, "PBEsol against r²SCAN+rVV10": {"on_each_member's_sign": {"agree": 3, "disagree": 0}, "on_each_pair's_order": {"agree": 2, "disagree": 0, "too_close_to_tell": 1}, "mean_difference": -18.3, "mean_absolute_difference_as_percent_of_the_mean_size": 70.2, "mean_absolute_difference_in_changes_between_members_as_percent_of_their_mean_size": 13.3}, "LDA against r²SCAN+rVV10": {"on_each_member's_sign": {"agree": 3, "disagree": 0}, "on_each_pair's_order": {"agree": 2, "disagree": 0, "too_close_to_tell": 1}, "mean_difference": -5.97, "mean_absolute_difference_as_percent_of_the_mean_size": 22.9, "mean_absolute_difference_in_changes_between_members_as_percent_of_their_mean_size": 21.7}, "HSE06 against r²SCAN+rVV10": {"on_each_member's_sign": {"agree": 3, "disagree": 0}, "on_each_pair's_order": {"agree": 2, "disagree": 0, "too_close_to_tell": 1}, "mean_difference": -26.2, "mean_absolute_difference_as_percent_of_the_mean_size": 100.5, "mean_absolute_difference_in_changes_between_members_as_percent_of_their_mean_size": 36.7}}}, {"quantity": "the tetragonal (P4₂/nmc) phase's energy over the polar phase's, in meV per formula unit", "methods_and_checks": ["DFT, from structures that the learned potential PET-MAD proposed. Each semilocal functional has its own relaxations, and any other method is a single point on those of r²SCAN+rVV10. The nearest checks against measurements follow, for r²SCAN+rVV10. The tetragonal phase's energy over the monoclinic's at 0 K, against the heats of that change in hot HfO2 and ZrO2: 28% too high on 2 values (mark 30%); the change is 98% off. This missed our marks. Whether the dopants with which one lab found a high remanent polarisation (Y, La, Sr, Ba, Nd, Sm and Er) favour polar over monoclinic HfO2, at 6.25%, more than those with a low one (Al, Ga, In, Mg, Co and Ni): 42 of 42 pairs go the right way. This met our marks. The order within either group wasn't tested. Which way HfO2's phases move with more Y, Sr, Ba, Mg or Ce, against experiment: 5 of 6 go the right way. This met our marks. The wrong one is Mg's."], "members": [{"member": "Nb", "r²SCAN+rVV10": 10.3, "r²SCAN": 13.4, "PBEsol": 11.5, "LDA": -2.8, "HSE06": 14.4}, {"member": "Ta", "r²SCAN+rVV10": 16.9, "r²SCAN": 19.5, "PBEsol": 17.7, "LDA": 2.9, "HSE06": 21.6}, {"member": "V", "r²SCAN+rVV10": -37.9, "r²SCAN": -32.4, "PBEsol": -32.7, "LDA": -46.6, "HSE06": -33.5}], "agreement": {"margin": 2.0, "all methods": {"on_each_member's_sign": {"agree": 2, "disagree": 1}, "on_each_pair's_order": {"agree": 3, "disagree": 0}}, "r²SCAN against r²SCAN+rVV10": {"on_each_member's_sign": {"agree": 3, "disagree": 0}, "on_each_pair's_order": {"agree": 3, "disagree": 0}, "mean_difference": 3.73, "mean_absolute_difference_as_percent_of_the_mean_size": 17.2, "mean_absolute_difference_in_changes_between_members_as_percent_of_their_mean_size": 5.3}, "PBEsol against r²SCAN+rVV10": {"on_each_member's_sign": {"agree": 3, "disagree": 0}, "on_each_pair's_order": {"agree": 3, "disagree": 0}, "mean_difference": 2.4, "mean_absolute_difference_as_percent_of_the_mean_size": 11.1, "mean_absolute_difference_in_changes_between_members_as_percent_of_their_mean_size": 8.0}, "LDA against r²SCAN+rVV10": {"on_each_member's_sign": {"agree": 2, "disagree": 1}, "on_each_pair's_order": {"agree": 3, "disagree": 0}, "mean_difference": -11.9, "mean_absolute_difference_as_percent_of_the_mean_size": 55.0, "mean_absolute_difference_in_changes_between_members_as_percent_of_their_mean_size": 9.7}, "HSE06 against r²SCAN+rVV10": {"on_each_member's_sign": {"agree": 3, "disagree": 0}, "on_each_pair's_order": {"agree": 3, "disagree": 0}, "mean_difference": 4.4, "mean_absolute_difference_as_percent_of_the_mean_size": 20.3, "mean_absolute_difference_in_changes_between_members_as_percent_of_their_mean_size": 1.1}}}, {"quantity": "the polar phase's gap, in eV", "methods_and_checks": ["DFT, from structures that the learned potential PET-MAD proposed. Each semilocal functional has its own relaxations, and any other method is a single point on those of r²SCAN+rVV10. The gap counts a defect's level. The nearest checks against measurements follow. The HSE06 gap, against a film of Hf0.5Zr0.5O2: 6% too high on 1 value (mark 10%). This met our marks."], "members": [{"member": "Nb", "r²SCAN+rVV10": 3.59, "r²SCAN": 3.6, "PBEsol": 3.16, "LDA": 3.18, "HSE06": 4.69}, {"member": "Ta", "r²SCAN+rVV10": 4.15, "r²SCAN": 4.16, "PBEsol": 3.64, "LDA": 3.65, "HSE06": 5.27}, {"member": "V", "r²SCAN+rVV10": 2.22, "r²SCAN": 2.32, "PBEsol": 1.81, "LDA": 1.76, "HSE06": 3.4}], "agreement": {"margin": 0.03, "all methods": {"on_each_member's_sign": {"agree": 3, "disagree": 0}, "on_each_pair's_order": {"agree": 3, "disagree": 0}}, "r²SCAN against r²SCAN+rVV10": {"on_each_member's_sign": {"agree": 3, "disagree": 0}, "on_each_pair's_order": {"agree": 3, "disagree": 0}, "mean_difference": 0.04, "mean_absolute_difference_as_percent_of_the_mean_size": 1.2, "mean_absolute_difference_in_changes_between_members_as_percent_of_their_mean_size": 4.7}, "PBEsol against r²SCAN+rVV10": {"on_each_member's_sign": {"agree": 3, "disagree": 0}, "on_each_pair's_order": {"agree": 3, "disagree": 0}, "mean_difference": -0.45, "mean_absolute_difference_as_percent_of_the_mean_size": 13.6, "mean_absolute_difference_in_changes_between_members_as_percent_of_their_mean_size": 5.2}, "LDA against r²SCAN+rVV10": {"on_each_member's_sign": {"agree": 3, "disagree": 0}, "on_each_pair's_order": {"agree": 3, "disagree": 0}, "mean_difference": -0.457, "mean_absolute_difference_as_percent_of_the_mean_size": 13.8, "mean_absolute_difference_in_changes_between_members_as_percent_of_their_mean_size": 4.7}, "HSE06 against r²SCAN+rVV10": {"on_each_member's_sign": {"agree": 3, "disagree": 0}, "on_each_pair's_order": {"agree": 3, "disagree": 0}, "mean_difference": 1.13, "mean_absolute_difference_as_percent_of_the_mean_size": 34.1, "mean_absolute_difference_in_changes_between_members_as_percent_of_their_mean_size": 4.1}}}, {"quantity": "the barrier to uniform reversal by the tetragonal structure, in meV per formula unit", "methods_and_checks": ["DFT, from structures that the learned potential PET-MAD proposed. Each semilocal functional has its own relaxations, and any other method is a single point on those of r²SCAN+rVV10. A barrier is its top over the starting state, so it leaves out the larger climb from any lower structure on the way. Barriers have no measured values. The nearest checks against measurements follow, for r²SCAN+rVV10. The steepest slope of a uniform reversal's energy against its polarisation, on the route where it's least, against the coercive fields along c of (111) HfO2 films with Ce, Y or Zr: 7.7 times as large on 5 values (mark 50%). This missed our marks. Films switch by nuclei and moving walls."], "members": [{"member": "Nb", "note": "Its own record lists a doubt. The free path reaches the same state as the route by the tetragonal structure over a lower top whose rows are also in step, so that band's barrier may be only an upper bound. The rest of the free path needn't be uniform, though.", "r²SCAN": 29.2, "PBEsol": 31.1, "LDA": 29.8, "HSE06": 28.5}, {"member": "Ta", "r²SCAN+rVV10": 35.4, "r²SCAN": 33.7, "PBEsol": 35.2, "LDA": 32.9, "HSE06": 34.4}, {"member": "V", "note": "Its own record lists a doubt. In r²SCAN+rVV10 the band by the tetragonal structure passes through a structure 34 meV per formula unit below both polar states. The barrier that is given counts from the start, and the climb out of that structure is larger. The free path reaches the same state as the route by the tetragonal structure over a lower top whose rows are also in step, so that band's barrier may be only an upper bound. The rest of the free path needn't be uniform, though.", "r²SCAN": 4.5, "PBEsol": 8.4, "LDA": 8.9, "HSE06": 4.5}]}, {"quantity": "the barrier to uniform reversal across the cation planes, in meV per formula unit", "methods_and_checks": ["DFT, from structures that the learned potential PET-MAD proposed. Each semilocal functional has its own relaxations, and any other method is a single point on those of r²SCAN+rVV10. A barrier is its top over the starting state, so it leaves out the larger climb from any lower structure on the way. Barriers have no measured values. The nearest checks against measurements follow, for r²SCAN+rVV10. The steepest slope of a uniform reversal's energy against its polarisation, on the route where it's least, against the coercive fields along c of (111) HfO2 films with Ce, Y or Zr: 7.7 times as large on 5 values (mark 50%). This missed our marks. Films switch by nuclei and moving walls."], "members": [{"member": "Nb", "r²SCAN+rVV10": 122.6, "r²SCAN": 135.0, "PBEsol": 127.6, "LDA": 125.0, "HSE06": 155.2}, {"member": "Ta", "r²SCAN+rVV10": 126.5, "r²SCAN": 138.7, "PBEsol": 131.6, "LDA": 128.8, "HSE06": 159.7}, {"member": "V", "r²SCAN+rVV10": 109.1, "r²SCAN": 127.6, "PBEsol": 110.8, "LDA": 102.2, "HSE06": 150.6}], "agreement": {"margin": 2.0, "all methods": {"on_each_member's_sign": {"agree": 3, "disagree": 0}, "on_each_pair's_order": {"agree": 3, "disagree": 0}}, "r²SCAN against r²SCAN+rVV10": {"on_each_member's_sign": {"agree": 3, "disagree": 0}, "on_each_pair's_order": {"agree": 3, "disagree": 0}, "mean_difference": 14.4, "mean_absolute_difference_as_percent_of_the_mean_size": 12.0, "mean_absolute_difference_in_changes_between_members_as_percent_of_their_mean_size": 36.2}, "PBEsol against r²SCAN+rVV10": {"on_each_member's_sign": {"agree": 3, "disagree": 0}, "on_each_pair's_order": {"agree": 3, "disagree": 0}, "mean_difference": 3.93, "mean_absolute_difference_as_percent_of_the_mean_size": 3.3, "mean_absolute_difference_in_changes_between_members_as_percent_of_their_mean_size": 19.5}, "LDA against r²SCAN+rVV10": {"on_each_member's_sign": {"agree": 3, "disagree": 0}, "on_each_pair's_order": {"agree": 3, "disagree": 0}, "mean_difference": -0.733, "mean_absolute_difference_as_percent_of_the_mean_size": 3.2, "mean_absolute_difference_in_changes_between_members_as_percent_of_their_mean_size": 53.4}, "HSE06 against r²SCAN+rVV10": {"on_each_member's_sign": {"agree": 3, "disagree": 0}, "on_each_pair's_order": {"agree": 3, "disagree": 0}, "mean_difference": 35.8, "mean_absolute_difference_as_percent_of_the_mean_size": 30.0, "mean_absolute_difference_in_changes_between_members_as_percent_of_their_mean_size": 51.1}}}, {"quantity": "the barrier on the lowest free path found, in meV per formula unit", "methods_and_checks": ["DFT, from structures that the learned potential PET-MAD proposed. Each semilocal functional has its own relaxations, and any other method is a single point on those of r²SCAN+rVV10. A barrier is its top over the starting state, so it leaves out the larger climb from any lower structure on the way. On a free path the rows of atoms needn't reverse in step, so its barrier depends on the cell's size. The main method is r²SCAN+rVV10. The other methods have only the saddle that is highest in the main one. Barriers have no measured values. The nearest checks against measurements follow, for r²SCAN+rVV10. The steepest slope of a uniform reversal's energy against its polarisation, on the route where it's least, against the coercive fields along c of (111) HfO2 films with Ce, Y or Zr: 7.7 times as large on 5 values (mark 50%). This missed our marks. Films switch by nuclei and moving walls."], "members": [{"member": "Nb", "note": "Its rows are in step at its top.", "r²SCAN+rVV10": 27.8, "r²SCAN": 26.1, "PBEsol": 28.3, "LDA": 26.2, "HSE06": 25.7}, {"member": "Ta", "r²SCAN+rVV10": 31.6, "r²SCAN": 30.3, "PBEsol": 31.7, "LDA": 28.5, "HSE06": 30.7}, {"member": "V", "note": "Its rows are in step at its top. Its own record lists a doubt. In PET-MAD the free path passes through a structure 25 meV per formula unit below both polar states. The barrier that is given counts from the start, and the climb out of that structure is larger.", "r²SCAN+rVV10": 1.2, "r²SCAN": 0.9, "PBEsol": 3.8, "LDA": 3.6, "HSE06": 0.2}], "agreement": {"margin": 2.0, "all methods": {"on_each_member's_sign": {"agree": 2, "disagree": 0, "too_close_to_tell": 1}, "on_each_pair's_order": {"agree": 3, "disagree": 0}}, "r²SCAN against r²SCAN+rVV10": {"on_each_member's_sign": {"agree": 2, "disagree": 0, "too_close_to_tell": 1}, "on_each_pair's_order": {"agree": 3, "disagree": 0}, "mean_difference": -1.1, "mean_absolute_difference_as_percent_of_the_mean_size": 5.4, "mean_absolute_difference_in_changes_between_members_as_percent_of_their_mean_size": 4.6}, "PBEsol against r²SCAN+rVV10": {"on_each_member's_sign": {"agree": 2, "disagree": 0, "too_close_to_tell": 1}, "on_each_pair's_order": {"agree": 3, "disagree": 0}, "mean_difference": 1.07, "mean_absolute_difference_as_percent_of_the_mean_size": 5.3, "mean_absolute_difference_in_changes_between_members_as_percent_of_their_mean_size": 8.2}, "LDA against r²SCAN+rVV10": {"on_each_member's_sign": {"agree": 2, "disagree": 0, "too_close_to_tell": 1}, "on_each_pair's_order": {"agree": 3, "disagree": 0}, "mean_difference": -0.767, "mean_absolute_difference_as_percent_of_the_mean_size": 11.7, "mean_absolute_difference_in_changes_between_members_as_percent_of_their_mean_size": 18.1}, "HSE06 against r²SCAN+rVV10": {"on_each_member's_sign": {"agree": 2, "disagree": 0, "too_close_to_tell": 1}, "on_each_pair's_order": {"agree": 3, "disagree": 0}, "mean_difference": -1.33, "mean_absolute_difference_as_percent_of_the_mean_size": 6.6, "mean_absolute_difference_in_changes_between_members_as_percent_of_their_mean_size": 3.9}}}, {"quantity": "the polarisation that reverses by the tetragonal structure, in μC/cm²", "methods_and_checks": ["DFT, from structures that the learned potential PET-MAD proposed. Each semilocal functional has its own relaxations, and any other method is a single point on those of r²SCAN+rVV10. The nearest checks against measurements follow, for r²SCAN+rVV10. The polarisation by the tetragonal route, against spontaneous ones inferred from Y-doped HfO2 films: 12% off on 3 values (mark 20%). This met our marks. That polarisation, against √3 times the remanent one of (111) HfO2 films with Ce, Y or Zr: 2.1 times as large on 5 values (mark 20%); the changes are 46% off; 2 of 2 go the right way. This missed our marks. A remanent value counts only the part of a film that is polar and switches."], "members": [{"member": "Nb", "r²SCAN+rVV10": 53.0, "r²SCAN": 50.8, "PBEsol": 53.8, "LDA": 56.1}, {"member": "Ta", "r²SCAN+rVV10": 52.9, "r²SCAN": 50.8, "PBEsol": 53.7, "LDA": 55.8}, {"member": "V", "r²SCAN+rVV10": 40.1, "r²SCAN": 36.8, "PBEsol": 43.9, "LDA": 46.5}], "agreement": {"margin": 0.3, "all methods": {"on_each_member's_sign": {"agree": 3, "disagree": 0}, "on_each_pair's_order": {"agree": 2, "disagree": 0, "too_close_to_tell": 1}}, "r²SCAN against r²SCAN+rVV10": {"on_each_member's_sign": {"agree": 3, "disagree": 0}, "on_each_pair's_order": {"agree": 2, "disagree": 0, "too_close_to_tell": 1}, "mean_difference": -2.53, "mean_absolute_difference_as_percent_of_the_mean_size": 5.2, "mean_absolute_difference_in_changes_between_members_as_percent_of_their_mean_size": 9.3}, "PBEsol against r²SCAN+rVV10": {"on_each_member's_sign": {"agree": 3, "disagree": 0}, "on_each_pair's_order": {"agree": 2, "disagree": 0, "too_close_to_tell": 1}, "mean_difference": 1.8, "mean_absolute_difference_as_percent_of_the_mean_size": 3.7, "mean_absolute_difference_in_changes_between_members_as_percent_of_their_mean_size": 23.3}, "LDA against r²SCAN+rVV10": {"on_each_member's_sign": {"agree": 3, "disagree": 0}, "on_each_pair's_order": {"agree": 2, "disagree": 0, "too_close_to_tell": 1}, "mean_difference": 4.13, "mean_absolute_difference_as_percent_of_the_mean_size": 8.5, "mean_absolute_difference_in_changes_between_members_as_percent_of_their_mean_size": 27.1}}}, {"quantity": "the polarisation that reverses across the cation planes, in μC/cm²", "methods_and_checks": ["DFT, from structures that the learned potential PET-MAD proposed. Each semilocal functional has its own relaxations, and any other method is a single point on those of r²SCAN+rVV10. The nearest checks against measurements follow, for r²SCAN+rVV10. The polarisation by the tetragonal route, against spontaneous ones inferred from Y-doped HfO2 films: 12% off on 3 values (mark 20%). This met our marks. That polarisation, against √3 times the remanent one of (111) HfO2 films with Ce, Y or Zr: 2.1 times as large on 5 values (mark 20%); the changes are 46% off; 2 of 2 go the right way. This missed our marks. A remanent value counts only the part of a film that is polar and switches."], "members": [{"member": "Nb", "r²SCAN+rVV10": 66.7, "r²SCAN": 68.2, "PBEsol": 66.5, "LDA": 66.1}, {"member": "Ta", "r²SCAN+rVV10": 66.8, "r²SCAN": 68.3, "PBEsol": 66.6, "LDA": 66.4}, {"member": "V", "r²SCAN+rVV10": 79.7, "r²SCAN": 82.5, "PBEsol": 76.4, "LDA": 72.8}], "agreement": {"margin": 0.3, "all methods": {"on_each_member's_sign": {"agree": 3, "disagree": 0}, "on_each_pair's_order": {"agree": 2, "disagree": 0, "too_close_to_tell": 1}}, "r²SCAN against r²SCAN+rVV10": {"on_each_member's_sign": {"agree": 3, "disagree": 0}, "on_each_pair's_order": {"agree": 2, "disagree": 0, "too_close_to_tell": 1}, "mean_difference": 1.93, "mean_absolute_difference_as_percent_of_the_mean_size": 2.7, "mean_absolute_difference_in_changes_between_members_as_percent_of_their_mean_size": 10.0}, "PBEsol against r²SCAN+rVV10": {"on_each_member's_sign": {"agree": 3, "disagree": 0}, "on_each_pair's_order": {"agree": 2, "disagree": 0, "too_close_to_tell": 1}, "mean_difference": -1.23, "mean_absolute_difference_as_percent_of_the_mean_size": 1.7, "mean_absolute_difference_in_changes_between_members_as_percent_of_their_mean_size": 23.8}, "LDA against r²SCAN+rVV10": {"on_each_member's_sign": {"agree": 3, "disagree": 0}, "on_each_pair's_order": {"agree": 2, "disagree": 0, "too_close_to_tell": 1}, "mean_difference": -2.63, "mean_absolute_difference_as_percent_of_the_mean_size": 3.7, "mean_absolute_difference_in_changes_between_members_as_percent_of_their_mean_size": 50.0}}}]}